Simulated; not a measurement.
{"material": "amorphous La₀.₈Tm₀.₂O₁.₅ on SiGe", "family": "amorphous insulators on silicon, germanium and other cubic channels", "design": {"channel": "SiGe", "host": "La", "guest": "Tm", "share": 0.2, "nitrogen": 0}, "what": "one cell of amorphous La₀.₈Tm₀.₂O₁.₅", "formula": "La29Tm7O54", "method": "Quenched from the melt with the learned potential PET-MAD, which also gave the vibrations, and relaxed with its cell in r²SCAN (our DFT code). The gap with vibrations is from one snapshot, so its difference from the gap at rest is noisy. A gap is at Γ. It passes over one filled level for every 20 anions, and up to as many empty ones that are spread over fewer than ten atoms. The optical permittivity is from r²SCAN in VASP.", "check_against_measurements": {"summary": "This method failed its check, against internal photoemission from one group on 12 channels and photoemission from seven groups on silicon. Between channels, a change in the insulator's conduction edge over the channel's valence edge was 0.68 eV off (root mean square), where 0.5 was allowed and predicting no change gives 0.70. A change of insulator was 0.69 eV off for electrons, against 0.64, and 0.87 for holes, against 0.92. Without silica, both were about twice as far off as predicting no change. Against internal photoemission, the conduction edges of insulators other than silica lay 0.5 eV too low on silicon, on average, and 0.5 eV too high on germanium. Barriers for holes were 0.7 eV too high on average, and Al₂O₃'s and HfO₂'s on silicon 0.9 to 2.3 eV too high. Nine of the alloy channels weren't compared, SiGe among them. The channel's gap, which the barrier for electrons subtracts, is unchecked, as are the density, the permittivity and the bonds.", "properties": {}}, "known_limit": "Where our DFT code holds a lanthanide's 4f shell in the core, it uses pslibrary's PAW files with an added f projector. That projector was set by agreement with VASP, so a repeat in VASP isn't wholly independent.", "caveats": ["The learned potential treated Tm as Lu. DFT has Tm with its 4f shell in the core, so the edges leave out any 4f levels.", "By our own rule, a cell is partly crystallised if its cations' strongest Bragg peak is over half a perfect crystal's. Glassy ones have 0.15 to 0.4 of it, and some lie between.", "The hybrid's gaps of these glasses can miss those of real films by about 2 eV either way. Silica's is 9.9 eV against a measured 8.9 (Afanas'ev and Stesmans, 2000)."], "quench_ps": 13.8, "partly_crystallised": true, "density_g_cm3": 7.018, "optical_permittivity_zz": 4.358, "gap_ev": {"r2scan": 3.789, "hse06": 4.785, "dielectric_dependent_pbe0": 5.353, "dielectric_dependent_pbe0_with_vibrations": 5.25}, "cations": {"La": {"anions_around": 6.724, "median_bond_angstrom": 2.486}, "Tm": {"anions_around": 6.286, "median_bond_angstrom": 2.247}}, "largest_force_left_ev_angstrom": 0.027, "structure_from_learned_potential": {"lattice_angstrom": [[11.251, 0.0, 0.0], [0.0, 11.251, 0.0], [0.0, 0.0, 11.251]], "sites_fractional": [["O", 0.374, 0.4797, 0.7787], ["La", 0.4655, 0.9968, 0.3636], ["O", 0.2858, 0.1126, 0.4529], ["O", 0.1774, 0.446, 0.9629], ["La", 0.0109, 0.5527, 0.018], ["Tm", 0.9364, 0.5456, 0.6402], ["O", 0.1527, 0.6932, 0.9988], ["O", 0.8978, 0.9103, 0.3879], ["La", 0.899, 0.8309, 0.1924], ["Tm", 0.0329, 0.0454, 0.0175], ["La", 0.5581, 0.5199, 0.6827], ["La", 0.5035, 0.8397, 0.7977], ["O", 0.1186, 0.1762, 0.1383], ["O", 0.2851, 0.266, 0.6891], ["La", 0.7191, 0.0608, 0.9972], ["La", 0.2597, 0.7911, 0.1756], ["O", 0.6529, 0.8765, 0.9629], ["La", 0.7924, 0.7467, 0.8544], ["O", 0.4602, 0.4157, 0.028], ["O", 0.2099, 0.8438, 0.3836], ["O", 0.6519, 0.9987, 0.2153], ["O", 0.9468, 0.2225, 0.9656], ["La", 0.4563, 0.5598, 0.3003], ["O", 0.1845, 0.0296, 0.8951], ["O", 0.426, 0.9397, 0.579], ["La", 0.388, 0.294, 0.4769], ["La", 0.2655, 0.0564, 0.6587], ["O", 0.9927, 0.676, 0.2835], ["O", 0.5983, 0.6476, 0.8542], ["Tm", 0.2334, 0.4663, 0.6404], ["O", 0.1062, 0.9067, 0.6539], ["La", 0.8156, 0.3378, 0.8295], ["La", 0.1634, 0.8291, 0.8474], ["O", 0.0458, 0.1494, 0.6912], ["La", 0.3495, 0.7468, 0.5366], ["O", 0.7738, 0.2521, 0.2838], ["O", 0.5548, 0.1885, 0.3954], ["La", 0.3442, 0.5873, 0.9513], ["O", 0.5365, 0.1511, 0.0241], ["O", 0.9185, 0.4575, 0.4517], ["O", 0.056, 0.4053, 0.7002], ["O", 0.4001, 0.3508, 0.2755], ["Tm", 0.6251, 0.519, 0.0018], ["La", 0.1513, 0.0491, 0.3017], ["O", 0.8796, 0.7292, 0.6259], ["O", 0.8809, 0.0526, 0.1437], ["O", 0.5505, 0.2976, 0.6245], ["O", 0.7528, 0.4063, 0.0871], ["O", 0.7705, 0.4506, 0.65], ["La", 0.1337, 0.2659, 0.8476], ["O", 0.1849, 0.3701, 0.4733], ["La", 0.7144, 0.3329, 0.4814], ["La", 0.6109, 0.0814, 0.6354], ["O", 0.3813, 0.5247, 0.515], ["O", 0.2644, 0.5701, 0.2085], ["O", 0.5454, 0.7091, 0.6017], ["O", 0.3199, 0.7391, 0.749], ["O", 0.7487, 0.1416, 0.7974], ["O", 0.8091, 0.1529, 0.5408], ["La", 0.4618, 0.2796, 0.8487], ["La", 0.5835, 0.2742, 0.1944], ["O", 0.8032, 0.6731, 0.0637], ["O", 0.5052, 0.6322, 0.105], ["La", 0.2566, 0.3418, 0.1278], ["La", 0.1154, 0.5229, 0.3529], ["La", 0.9018, 0.01, 0.7049], ["La", 0.0143, 0.2663, 0.5242], ["O", 0.0148, 0.424, 0.1902], ["La", 0.602, 0.803, 0.1542], ["O", 0.4432, 0.0532, 0.8031], ["O", 0.362, 0.8456, 0.9777], ["O", 0.3024, 0.2253, 0.9668], ["La", 0.7093, 0.7865, 0.505], ["O", 0.4505, 0.7785, 0.3202], ["O", 0.6326, 0.4022, 0.8533], ["Tm", 0.3648, 0.0437, 0.9971], ["O", 0.6554, 0.9718, 0.4624], ["O", 0.9882, 0.1654, 0.3485], ["O", 0.0899, 0.9097, 0.1425], ["O", 0.7264, 0.7164, 0.3017], ["La", 0.0388, 0.7977, 0.4917], ["O", 0.9057, 0.5625, 0.839], ["La", 0.8128, 0.531, 0.2588], ["O", 0.632, 0.457, 0.335], ["O", 0.1243, 0.6126, 0.5604], ["Tm", 0.9346, 0.2489, 0.1744], ["O", 0.932, 0.9205, 0.8971], ["O", 0.703, 0.9003, 0.707], ["Tm", 0.7886, 0.0681, 0.3513], ["O", 0.3385, 0.0043, 0.1879]]}, "structure_after_r2scan": {"lattice_angstrom": [[11.171, -0.057, -0.135], [-0.057, 11.751, 0.075], [-0.135, 0.075, 10.952]], "sites_fractional": [["O", 0.3798, 0.478, 0.7819], ["La", 0.4615, 0.9997, 0.3645], ["O", 0.2767, 0.1134, 0.4551], ["O", 0.1773, 0.444, 0.9616], ["La", 0.0066, 0.5473, 0.0171], ["Tm", 0.9314, 0.5418, 0.6367], ["O", 0.1509, 0.6889, 0.9941], ["O", 0.9078, 0.9153, 0.3847], ["La", 0.8974, 0.828, 0.1862], ["Tm", 0.0311, 0.0463, 0.0148], ["La", 0.563, 0.5237, 0.6808], ["La", 0.5023, 0.8364, 0.8015], ["O", 0.1166, 0.1722, 0.1408], ["O", 0.2886, 0.2621, 0.6959], ["La", 0.7141, 0.0553, 0.0014], ["La", 0.2583, 0.7939, 0.179], ["O", 0.6568, 0.8733, 0.9637], ["La", 0.7987, 0.7507, 0.8478], ["O", 0.4771, 0.4145, 0.0406], ["O", 0.206, 0.842, 0.3873], ["O", 0.6535, 0.9836, 0.2129], ["O", 0.9479, 0.2184, 0.961], ["La", 0.459, 0.5567, 0.2992], ["O", 0.1879, 0.0311, 0.8947], ["O", 0.4232, 0.9349, 0.5808], ["La", 0.3802, 0.2893, 0.4843], ["La", 0.2615, 0.0527, 0.6633], ["O", 0.9957, 0.6754, 0.2826], ["O", 0.6081, 0.6483, 0.8509], ["Tm", 0.2321, 0.473, 0.6447], ["O", 0.0973, 0.9092, 0.6556], ["La", 0.8147, 0.3359, 0.8322], ["La", 0.165, 0.8321, 0.8553], ["O", 0.0505, 0.15, 0.6856], ["La", 0.3493, 0.7467, 0.5345], ["O", 0.7635, 0.2416, 0.2665], ["O", 0.5417, 0.1867, 0.3944], ["La", 0.3424, 0.5806, 0.9589], ["O", 0.5376, 0.1532, 0.0288], ["O", 0.9186, 0.4574, 0.444], ["O", 0.052, 0.4037, 0.7018], ["O", 0.3902, 0.3595, 0.2845], ["Tm", 0.6431, 0.5251, 0.0011], ["La", 0.1364, 0.0419, 0.3061], ["O", 0.87, 0.7187, 0.6178], ["O", 0.8826, 0.0512, 0.1441], ["O", 0.5495, 0.2959, 0.6267], ["O", 0.7952, 0.4198, 0.0703], ["O", 0.7672, 0.4432, 0.6429], ["La", 0.1364, 0.2655, 0.8462], ["O", 0.1846, 0.3776, 0.4784], ["La", 0.7085, 0.3224, 0.4791], ["La", 0.6066, 0.0806, 0.6409], ["O", 0.3774, 0.5321, 0.5144], ["O", 0.2696, 0.5779, 0.2035], ["O", 0.5466, 0.7106, 0.6023], ["O", 0.3168, 0.7374, 0.7551], ["O", 0.7415, 0.1458, 0.8006], ["O", 0.8106, 0.1562, 0.5396], ["La", 0.4644, 0.2852, 0.8513], ["La", 0.5686, 0.2807, 0.1913], ["O", 0.8108, 0.6726, 0.0598], ["O", 0.5117, 0.6291, 0.1005], ["La", 0.2442, 0.3373, 0.1349], ["La", 0.1251, 0.5282, 0.3524], ["La", 0.9033, 0.0182, 0.7], ["La", 0.0147, 0.272, 0.5191], ["O", 0.0361, 0.4131, 0.194], ["La", 0.5925, 0.8011, 0.153], ["O", 0.4458, 0.0491, 0.8056], ["O", 0.3668, 0.8529, 0.9867], ["O", 0.3052, 0.2262, 0.9744], ["La", 0.7014, 0.7975, 0.5032], ["O", 0.4476, 0.7768, 0.3221], ["O", 0.6348, 0.4083, 0.855], ["Tm", 0.364, 0.0475, 0.9988], ["O", 0.6585, 0.9807, 0.4633], ["O", 0.9829, 0.1673, 0.3476], ["O", 0.0877, 0.9072, 0.1354], ["O", 0.7282, 0.7151, 0.3034], ["La", 0.0336, 0.7914, 0.4956], ["O", 0.9025, 0.5649, 0.834], ["La", 0.8178, 0.5382, 0.2658], ["O", 0.6369, 0.4537, 0.3264], ["O", 0.1203, 0.6109, 0.5639], ["Tm", 0.9321, 0.254, 0.1672], ["O", 0.9321, 0.9215, 0.8942], ["O", 0.7058, 0.9033, 0.7066], ["Tm", 0.7929, 0.067, 0.3436], ["O", 0.3323, 0.0036, 0.1927]]}, "run_times": ["r²SCAN and HSE06 on the channel's crystal in our DFT code (8 atoms): 40 s on 16 vCPUs (AMD EPYC).", "melt, quench and vibrations of the glass with PET-MAD, 6 runs (90 atoms): 1,223 to 1,494 s each on 4 vCPUs (AMD EPYC).", "r²SCAN relaxation of the glass in our DFT code, 6 runs (90 atoms): 175 to 708 s each on 16 vCPUs (AMD EPYC, Intel Xeon).", "levels of the glass in our DFT code, once with HSE06 and twice with dielectric-dependent PBE0, 6 runs (90 atoms): 217 to 317 s each on 16 vCPUs (AMD EPYC).", "melt and quench of the insulator on the channel with PET-MAD, 10 runs (204 atoms): 472 to 1,075 s each on 16 vCPUs (AMD EPYC, Intel Xeon).", "r²SCAN relaxation of the stack in our DFT code, 10 runs (204 atoms): 181 to 524 s each on 16 vCPUs (AMD EPYC, Intel Xeon)."]}